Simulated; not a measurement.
{"formula": "MgCN2", "space_group": "P6_3/mmc", "property": "point defect", "of": {"defect": "interstitial N"}, "method": {"name": "HSE06 supercell at one k-point, with the atoms held where r²SCAN left them after a search in PBEsol, and corrected for its size", "program": "VASP 6.6.1, with our DFT code for the band gap and the permittivities, and pydefect 0.10.1 for the correction"}, "notes": ["Charges from +1 to −3 were calculated, in a supercell of 72 atoms whose images lie 9.8 Å apart. There, at one mean-value k-point, away from Γ, VASP relaxed 16 defect structures with PBEsol, and then, with r²SCAN, the best at each charge that the defect held. A relaxation stops, often at its first step in the second functional, once it is predicted to gain under 4 meV more in the first or 8 meV in the second, and that gain is counted. One that runs out of steps may have up to 50 meV left. The size correction (after Kumagai and Oba) uses a static permittivity of 6.0 to 12.1 by axis.", "Each charge's spin was chosen at a k-point that splits degenerate levels, and in PBEsol unless another came close there, so a higher one may be the true one. Only its likeliest places were calculated, so a lower one may have been missed. Only the nearest neighbours are listed, so longer bonds may be left out.", "The remaining notes are on the crystal's structure and ground state.", "The gap in r²SCAN is typically 20 to 30% too narrow, by our tests."], "caution": "Some of these results are doubtful; see the notes after them.", "values": {"host_band_gap_eV": 4.97, "stable_charges": [1, 0, -1, -2, -3], "transition_levels": [{"charges": "+1/0", "above_valence_band_eV": 0.51, "below_conduction_band_eV": 4.46}, {"charges": "0/-1", "above_valence_band_eV": 2.49, "below_conduction_band_eV": 2.48}, {"charges": "-1/-2", "above_valence_band_eV": 3.93, "below_conduction_band_eV": 1.04}, {"charges": "-2/-3", "above_valence_band_eV": 3.94, "below_conduction_band_eV": 1.03}]}, "structure": {"cell": {"a": 3.263, "c": 9.421}, "sites": [["Mg", "2a", 0, 0, 0], ["C", "2c", "1/3", "2/3", 0.25], ["N", "4f", "1/3", "2/3", 0.1202]], "relaxed_in": "r²SCAN", "starting_structure": "a calculated one from the Alexandria database"}, "ground_state": {"method": "r²SCAN", "program": "our DFT code", "energy_above_hull_meV_per_atom": 0, "magnetic_order": "none"}, "notes_on_the_results": {"notes": ["VASP then ran HSE06 on five of the defect's structures and on the perfect cell, with the atoms held. Those are the states that were stable in r²SCAN or might become so, and the hybrid hasn't tested any other charge. The valence-band top is the perfect cell's highest level, moved by r²SCAN's step from its k-point to the true top, and the gap of 5.0 eV is HSE06's by our DFT code.", "As the Fermi level rises through the gap, the defect's charge goes from +1 to 0, then −1, then −2, then −3. (+1/0) lies 0.51 eV above the valence-band top and 4.46 eV below the conduction-band bottom. (0/−1) lies 2.49 eV above the valence-band top and 2.48 eV below the conduction-band bottom. (−1/−2) lies 3.93 eV above the valence-band top and 1.04 eV below the conduction-band bottom. (−2/−3) lies 3.94 eV above the valence-band top and 1.03 eV below the conduction-band bottom.", "Counting from the valence-band top, the study from r²SCAN's energies, in the same gap, has (+1/0) at 0.59 eV; (0/−1) at 2.46 eV; (−1/−2) at 4.03 eV; (−2/−3) at 4.17 eV.", "At a charge of −3, it has 3 C at 1.48 Å. At a charge of −2, with one unpaired electron and 55% of the atoms' spin on one N, it has 3 C at 1.48 Å. At a charge of −1, it has 1 C at 1.31 Å and 1 Mg at 1.97 Å. At a charge of 0, with one unpaired electron and 88% of the atoms' spin on two N, it has 1 C at 1.35 Å, 1 N at 1.46 Å and 1 Mg at 2.02 Å. At a charge of +1, it has 1 N at 1.13 Å, and one C atom has moved 1.1 Å away from it.", "At a charge of +1, HSE06 leaves a force of 1.7 eV/Å, net of any in the perfect cell, on an atom, so that state might gain up to some tenths of an eV by relaxing.", "The charge −2 is stable by only 0.01 eV, which is within this method's error, so it may not be stable at all. In the study in r²SCAN, the last electron at a charge of −3 is bound hardly more deeply, if at all, than one that traps itself in the perfect crystal, which gains 0.70 eV with its self-interaction avoided. So it may belong or pass to the host, and that charge may not be stable. HSE06 often makes so wide a gap too narrow, by a few tenths of an eV or, in the widest, by over 2 eV, so levels may lie further from one edge or both than is given, and one just inside the true gap may be missed.", "Another form of this crystal is 1 meV per atom lower, so this one may be unstable to a distortion that this supercell can't hold."], "on_the_method": {"known_error": "This sort of defect wasn't checked systematically, but donors' levels deeper than 0.1 eV were 0.3 eV from measured ones on average, and anion vacancies' 0.5 eV."}}, "run_times": {"this_property": ["Our DFT code, r²SCAN single point (8 atoms, 147 k-points): 5 s on 4 vCPUs (AMD EPYC).", "Our DFT code, HSE06 single point (8 atoms, 72 k-points): 5 s on 16 vCPUs (Intel Xeon).", "Our DFT code, r²SCAN single point with band energies (8 atoms, 243 k-points, bands at 4 k-points): 3 s on 4 vCPUs (AMD EPYC).", "Our DFT code, r²SCAN DFPT Γ-point phonons, permittivity and Born charges with their ground state (8 atoms, 147 k-points, further k-points of its own for the field's response): 25 s on 4 vCPUs (AMD EPYC).", "pydefect, finite-size charge corrections, 22 runs: 2 to 4 s each on 4 vCPUs (AMD EPYC), summing to 54 s.", "Its runs, timed or not, include those on the perfect crystal, and the semilocal search for the defect's structures."]}}